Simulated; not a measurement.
{"formula": "SrAg2GaF8", "space_group": "P2/m", "property": "lattice thermal conductivity", "of": {"temperature_K": 300}, "method": {"name": "harmonic phonons by finite displacements in r²SCAN", "program": "Our DFT code for the forces and phonopy 4.13 for the interpolation, with our own scripts for the force constants and sums", "known_error": "In our tests of r²SCAN, 11 of 136 crystals with a measured structure had an imaginary mode, and in 7 crystals whose lowest mode was at 20i to 73i cm⁻¹, VASP's lay within 9 cm⁻¹ of it."}, "notes": ["Wavevectors q are in the reciprocal axes of the conventional cell.", "The remaining notes are on the crystal's structure and ground state.", "r²SCAN can choose the wrong magnetic order, or give one to a crystal that really has none."], "caution": "The crystal's structure or ground state is in some doubt; see the notes after the results.", "values": {"conductivity_W_per_m_K": null}, "structure": {"cell": {"a": 4.555, "b": 7.035, "c": 5.331, "beta": 96.16}, "sites": [["Ag", "2i", 0, 0.2618, 0], ["Sr", "1g", 0.5, 0, 0.5], ["Ga", "1h", 0.5, 0.5, 0.5], ["F", "2m", 0.0267, 0, 0.2409], ["F", "2n", 0.1365, 0.5, 0.2808], ["F", "4o", 0.3874, 0.2999, 0.7084]], "relaxed_in": "r²SCAN", "starting_structure": "a calculated one from the Alexandria database"}, "ground_state": {"method": "r²SCAN", "program": "our DFT code", "energy_above_hull_meV_per_atom": 64, "magnetic_order": "ferromagnetic", "kind_of_order_is_decided_in_this_method": false}, "notes_on_the_results": {"notes": ["No conductivity was calculated, since the Boltzmann equation needs every phonon to be real.", "There are imaginary modes at 6 of the 8 wavevectors that were calculated. The lowest calculated mode is 42i cm⁻¹ at q = (0, 1/2, 0). It has 44% of its kinetic energy on Ag, 34% on Sr and 22% on F. So the crystal would distort at 0 K, unless zero-point motion prevents it. Heat can make such a structure stable, which harmonic phonons can't show.", "The remaining notes are on the crystal's structure and ground state.", "The magnetic order is undecided, since the lowest states are too close to rank with confidence.", "The gap depends on the order: in r²SCAN and on the same k-points, another state, with opposed spins and no net moment, has a gap that is 0.22 eV wider.", "Without a U, the gap in r²SCAN of a compound with moments on an open d shell can be several times too narrow."]}, "run_times": {"this_property": ["Our DFT code, r²SCAN single point, 104 runs (spin-polarised): from 17 s (12 atoms, 320 k-points) to 94 s (24 atoms, 160 k-points) on 16 vCPUs, summing to 93 min.", "Our DFT code, PBEsol+U single point, 4 runs (12 atoms, spin-polarised): from 8 s (36 k-points, light settings) to 11 s (60 k-points) on 4 vCPUs (AMD EPYC), summing to 39 s.", "Our DFT code, PBEsol+U single point (12 atoms, 256 k-points, spin-polarised): 13 s on 16 vCPUs (AMD EPYC).", "Our DFT code, PBEsol+U search for the lowest filling of the orbitals, 2 runs (12 atoms, 20 k-points, spin-polarised, light settings): 6 to 7 s each on 4 vCPUs (AMD EPYC).", "Our DFT code, PBEsol+U relaxation, 3 runs (12 atoms, spin-polarised): from 5 s (108 k-points, 2 steps) to 19 s (120 k-points, 9 steps) on 16 vCPUs (AMD EPYC), summing to 38 s.", "Our DFT code, PBEsol+U single point with band energies, 2 runs (12 atoms, 224 k-points, spin-polarised): 12 s (bands at 21 k-points) and 22 s (bands at 234 k-points) on 16 vCPUs (AMD EPYC).", "Our DFT code, PBEsol+U DFPT permittivity and Born charges with their ground state (12 atoms, 224 k-points, further k-points of its own for the field's response, spin-polarised): 68 s on 16 vCPUs (AMD EPYC).", "phonopy, phonon spectrum and thermal properties from given force constants (12 atoms): 3 s on 4 vCPUs (AMD EPYC).", "phonopy, phonon density of states from given force constants (12 atoms): 2 s on 4 vCPUs (AMD EPYC).", "Together these used 26 vCPU-hours."]}}